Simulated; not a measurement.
{"formula": "CaFeZnP", "space_group": "P4/nmm", "property": "relaxed structure and formation energy", "method": {"name": "r²SCAN", "program": "dft", "known_error": "On magnetic metals in our tests, it missed measured formation enthalpies by 0.08 eV per atom and volumes by 2% on average. Its competing phases and elements may have used any of our builds. Put on one zero, their energies agreed within 0.13 meV per atom in nine of ten, but about one magnetic run in fifty ended in another state."}, "notes": ["A learned potential took the relaxation's first steps, and DFT finished it. No distortion of lower symmetry was looked for, except any that an order of spins or orbitals brings, so the crystal may be unstable against one.", "The hull is built from a list of measured and predicted phases of these elements, in the same method. Most of those were relaxed by a learned potential and then loosely by DFT, which in a few left the potential's cell as it was.", "In our tests the cohesive energies of 22 transition metals missed by 0.4 eV per atom on average, and a compound carries its elements' errors in proportion.", "The states at the Fermi level are averaged over about 0.1 eV.", "Our list of phases has no other structure of this formula, so none was compared.", "r²SCAN puts the magnetic metals Cr, Fe and Co too low in energy beside many of their compounds, so one that has been made can seem unstable, most of all where that element is among its competing phases. In our tests, the formation energies of CoSb, Co₂P, Zr₂Co, HfCo₂, FeGe, FeSi and Cr₃Si lay about 0.1 to 0.2 eV per atom above measured ones, but those of Pt's alloys with Cr or Fe (CrPt₃, FePt, FePt₃ and Fe₃Pt) lay about as far below.", "In square sheets of Fe in tetrahedra, r²SCAN gives moments that are too large, and often a gap. Real crystals with such sheets are mostly metals, with smaller moments or, as in FeSe and LiFeAs, no magnetic order.", "r²SCAN can give a metal moments that are too large, or that the real one lacks, and can choose the wrong order."], "caution": "Some of these results are doubtful; see the notes after them.", "structure": {"origin_choice": 2, "cell": {"a": 3.725, "c": 10.863}, "sites": [["Ca", "2c", 0.25, 0.25, 0.2467], ["Fe", "2a", 0.75, 0.25, 0], ["Zn", "2b", 0.75, 0.25, 0.5], ["P", "2c", 0.25, 0.25, 0.8778]], "relaxed_in": "r²SCAN", "before_relaxation": {"source": "a calculated one from the Alexandria database", "space_group": "P4/nmm", "origin_choice": 2, "cell": {"a": 3.739, "c": 10.696}, "sites": [["Ca", "2c", 0.25, 0.25, 0.2373], ["Fe", "2a", 0.75, 0.25, 0], ["Zn", "2b", 0.75, 0.25, 0.5], ["P", "2c", 0.25, 0.25, 0.8907]]}}, "values": {"formation_energy_eV_per_atom": -0.543, "energy_above_hull_meV_per_atom": 192, "cohesive_energy_eV_per_atom": 3.44, "band_gap_eV": 0.0, "states_at_fermi_level_per_eV_per_atom": 0.5, "unenhanced_sommerfeld_coefficient_mJ_per_K2_per_mol_of_atoms": 1.17, "density_g_per_cm3": 4.24, "volume_Å3_per_atom": 18.84, "magnetic_order": "antiferromagnetic", "kind_of_order_is_decided_in_this_method": true, "net_moment_μB_per_formula_unit": 0.0, "dimensions_of_bonding": 3, "is_polar": false, "nearest_neighbours_Å": {"Fe–P": 2.29, "Zn–Zn": 2.63, "Ca–P": 2.96}, "neighbours": {"Ca": "4 P at 2.96 Å, 4 Fe at 3.26 Å and 4 Zn at 3.32 Å", "Fe": "4 P at 2.29 Å and 4 Fe at 2.63 Å [FeP₄ tetrahedron]", "Zn": "4 Zn at 2.63 Å and 4 Ca at 3.32 Å", "P": "4 Fe at 2.29 Å and 4 Ca at 2.96 Å"}, "shortest_distances_of_other_pairs_Å": {"Ca–Ca": 3.73}, "lowest_mixture_of_other_formulas": [{"formula": "Ca2ZnP2", "space_group": "Cmc2_1", "share_of_atoms": 0.58, "formation_energy_eV_per_atom": -1.159, "structure_is_by_analogy": true}, {"formula": "Fe", "share_of_atoms": 0.25}, {"formula": "Ca4Zn51", "space_group": "R-3", "share_of_atoms": 0.125, "formation_energy_eV_per_atom": -0.196, "structure_is_from": "the Materials Project"}, {"formula": "CaZn2P2", "space_group": "P-3m1", "share_of_atoms": 0.045, "formation_energy_eV_per_atom": -0.847, "structure_is_from": "the Materials Project"}], "energy_above_that_mixture_meV_per_atom": 192}, "notes_on_the_results": {"notes": ["Through its 4 P, Ca shares edges with 4 Ca and 4 Fe, and corners with 4 Ca (Ca–P–Ca 126°) and 8 Fe. Through its 4 P, Fe shares edges with 4 Ca and 4 Fe, and corners with 8 Ca and 4 Fe (Fe–P–Fe 109°). That count leaves out Zn.", "The formation energy is relative to fcc Ca, ferromagnetic bcc Fe, hcp Zn and black P (measured enthalpies usually start from red P or else from white P, which lies higher).", "In its magnetic order, a distortion strains the crystal by up to 1.2%, which is averaged out in the structure that is given."]}, "run_times": {"relaxation_and_ground_state": ["The learned potential PET-OMat, first guess at the structure, which DFT may not use (8 atoms): 12 s on 4 vCPUs (AMD EPYC).", "r²SCAN single point, 19 runs: from 5 s (8 atoms, 256 k-points, light settings) to 20 s (8 atoms, 256 k-points, spin-polarised, light settings) on 4 vCPUs (AMD EPYC), summing to 3.2 min.", "r²SCAN single point, 14 runs (spin-polarised): from 6 s (16 atoms, 100 k-points, light settings) to 25 s (32 atoms, 81 k-points, light settings) on 16 vCPUs, summing to 3.5 min.", "r²SCAN relaxation (8 atoms, 256 k-points, 5 steps): 10 s on 4 vCPUs (AMD EPYC).", "r²SCAN relaxation, 6 runs: from 8 s (8 atoms, 588 k-points, 4 steps) to 65 s (16 atoms, 128 k-points, spin-polarised, 9 steps) on 16 vCPUs, summing to 2.9 min.", "r²SCAN single point with band energies (16 atoms, 294 k-points, bands at 162 k-points, spin-polarised): 23 s on 16 vCPUs (AMD EPYC).", "Together these used 2.1 vCPU-hours."]}}